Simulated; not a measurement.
{"formula": "Sc2MgHfN", "space_group": "P4/mmm", "property": "relaxed structure and formation energy", "method": {"name": "r²SCAN", "program": "dft", "known_error": "On compounds other than oxides and halides in our tests, it missed measured formation enthalpies by 0.06 eV per atom and volumes by 1.6% on average. Its competing phases and elements may have used any of our builds. Put on one zero, their energies agreed within 0.13 meV per atom in nine of ten, but about one magnetic run in fifty ended in another state."}, "notes": ["A learned potential took the relaxation's first steps, and DFT finished it. No distortion of lower symmetry was looked for, except any that an order of spins or orbitals brings, so the crystal may be unstable against one.", "The values with spin–orbit coupling rest on a further run, with no atom moved. All the others leave it out.", "The hull is built from a list of measured and predicted phases of these elements, in the same method. Most of those were relaxed by a learned potential and then loosely by DFT, which in a few left the potential's cell as it was.", "In our tests the cohesive energies of 22 transition metals missed by 0.4 eV per atom on average, and a compound carries its elements' errors in proportion.", "The states at the Fermi level are averaged over about 0.1 eV.", "Our list of phases has no other structure of this formula, so none was compared."], "structure": {"cell": {"a": 4.494, "c": 4.455}, "sites": [["Sc", "2e", 0, 0.5, 0.5], ["Mg", "1a", 0, 0, 0], ["Hf", "1c", 0.5, 0.5, 0], ["N", "1d", 0.5, 0.5, 0.5]], "relaxed_in": "r²SCAN", "before_relaxation": {"source": "a calculated one from the Alexandria database", "space_group": "P4/mmm", "cell": {"a": 4.513, "c": 4.464}, "sites": [["Sc", "2e", 0, 0.5, 0.5], ["Mg", "1a", 0, 0, 0], ["Hf", "1c", 0.5, 0.5, 0], ["N", "1d", 0.5, 0.5, 0.5]]}}, "values": {"formation_energy_eV_per_atom": -0.84, "energy_above_hull_meV_per_atom": 55, "cohesive_energy_eV_per_atom": 5.02, "band_gap_eV": 0.0, "states_at_fermi_level_per_eV_per_atom": 0.4, "unenhanced_sommerfeld_coefficient_mJ_per_K2_per_mol_of_atoms": 0.94, "density_g_per_cm3": 5.66, "volume_Å3_per_atom": 17.99, "magnetic_order": "none", "formation_energy_with_spin_orbit_eV_per_atom": -0.84, "band_gap_with_spin_orbit_eV": 0.0, "states_at_fermi_level_with_spin_orbit_per_eV_per_atom": 0.41, "dimensions_of_bonding": 3, "is_polar": false, "nearest_neighbours_Å": {"Hf–N": 2.23, "Sc–N": 2.25, "Sc–Mg": 3.16}, "neighbours": {"Sc": "2 N at 2.25 Å (180° apart), 4 Mg at 3.16 Å, 4 Hf at 3.16 Å and 4 Sc at 3.18 Å", "Mg": "8 Sc at 3.16 Å and 4 Hf at 3.18 Å [cuboctahedron]", "Hf": "2 N at 2.23 Å (180° apart), 8 Sc at 3.16 Å and 4 Mg at 3.18 Å", "N": "2 Hf at 2.23 Å and 4 Sc at 2.25 Å [NHf₂Sc₄ octahedron]"}, "lowest_mixture_of_other_formulas": [{"formula": "ScMg", "space_group": "Pm-3m", "share_of_atoms": 0.4, "formation_energy_eV_per_atom": -0.039, "structure_is_from": "the Materials Project"}, {"formula": "Sc5HfN6", "space_group": "C2/m", "share_of_atoms": 0.282, "formation_energy_eV_per_atom": -2.196, "structure_is_from": "Alexandria"}, {"formula": "ScHf15", "space_group": "P-6m2", "share_of_atoms": 0.188, "formation_energy_eV_per_atom": -0.004, "structure_is_by_analogy": true}, {"formula": "Sc6N5", "space_group": "C2/m", "share_of_atoms": 0.129, "formation_energy_eV_per_atom": -2.002, "structure_is_from": "Alexandria"}], "energy_above_that_mixture_meV_per_atom": 55}, "notes_on_the_results": {"notes": ["The formation energy is relative to hcp Sc (ferromagnetic in r²SCAN, unlike the real metal; the moments lower that metal by about 40 meV per Sc atom), hcp Mg, hcp Hf and N₂ molecules.", "No lower state came from starting with parallel or opposed spins."]}, "run_times": {"relaxation_and_ground_state": ["The learned potential PET-MAD, first guess at the structure, which DFT may not use (5 atoms): 17 s on 4 vCPUs (AMD EPYC).", "r²SCAN single point, 13 runs: from 6 s (5 atoms, 360 k-points, spin-polarised, light settings) to 29 s (10 atoms, 180 k-points, spin-polarised, light settings) on 4 vCPUs (AMD EPYC), summing to 2.5 min.", "r²SCAN relaxation (5 atoms, 384 k-points, 5 steps): 16 s on 4 vCPUs (AMD EPYC).", "r²SCAN single point with band energies (5 atoms, 490 k-points, bands at 224 k-points): 13 s on 4 vCPUs (AMD EPYC).", "r²SCAN single point with density of states (5 atoms, 250 k-points, 2,000-point k-mesh for the density of states): 11 s on 4 vCPUs (AMD EPYC).", "r²SCAN+SOC single point with density of states (5 atoms, 250 k-points, 2,000-point k-mesh for the density of states): 8 s on 16 vCPUs (AMD EPYC).", "Together these used 16 vCPU-minutes."]}}